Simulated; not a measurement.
{"formula": "Ca5In2As6", "space_group": "Pbam", "property": "Bader charges", "method": {"name": "r²SCAN+rVV10, with Bader's analysis of the density", "program": "our DFT code", "known_error": "In our tests on over 100 crystals, our DFT code's and VASP's mean charges of an element differed by 0.01 e in the median, and by about 0.3 e at most, in perchlorates, where our DFT code's match a calculation with all the electrons."}, "notes": ["Sites are numbered by element in the order of the structure's list, and are given only where an element's atoms differ by 0.05 e or more.", "A Bader charge is not an oxidation state: in a salt it's usually smaller, and in an alloy it also counts how the atoms share the space.", "Our own script averages the atoms' charges, and gives any maximum of the density on a bond between two like atoms of a non-metal or metalloid to those atoms."], "caution": "The crystal's structure or ground state is in some doubt; see the notes after the results.", "structure": {"cell": {"a": 11.412, "b": 13.36, "c": 4.266}, "sites": [["Ca", "2a", 0, 0, 0], ["Ca", "4g", 0.0891, 0.2506, 0], ["Ca", "4g", 0.1789, 0.5122, 0], ["In", "4h", 0.1656, 0.7155, 0.5], ["As", "4g", 0.1614, 0.8287, 0], ["As", "4h", 0.0303, 0.41, 0.5], ["As", "4h", 0.1506, 0.0967, 0.5]], "relaxed_in": "r²SCAN+rVV10", "starting_structure": "a calculated one from the Alexandria database"}, "values": {"mean_charges_e": {"Ca": 1.43, "In": 0.58, "As": -1.38}, "charges_of_unlike_sites_e": {"As1": -1.31, "As2": -1.18, "As3": -1.66}, "mean_basin_volumes_Å3": {"Ca": 14.3, "In": 22.2, "As": 34.9}}, "ground_state": {"method": "r²SCAN+rVV10", "program": "our DFT code", "energy_above_hull_meV_per_atom": 0, "magnetic_order": "none"}, "notes_on_the_results": {"notes": ["The remaining notes are on the crystal's structure and ground state.", "At its size, the gap in r²SCAN+rVV10 is typically 20 to 40% too narrow, by our tests, and can be under half the real one."]}, "run_times": {"this_property": ["Our DFT code, r²SCAN+rVV10 single point with Bader charges (26 atoms, 72 k-points): 21 s on 16 vCPUs (AMD EPYC)."]}}